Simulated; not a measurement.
{"series": "Ions by the loss of OMe from SiPh(OMe)ₙ, in the gas", "what_changes": "the number of OMe ligands, n", "about": "These values are gathered from the members' own records, and the series may have further members that aren't given here. A pair of members is compared in the methods that have both. The methods disagree on it if two put it in opposite orders, each by more than any stated margin, and it's otherwise too close to tell if one is within that margin. Signs are counted likewise. A percentage is null where the mean size is within the margin. Agreement between methods doesn't show that they're right.", "quantities": [{"quantity": "the threshold at 0 K of dissociative attachment, with the electron on what is lost, in eV", "methods_and_checks": ["A threshold is the least energy that an electron has to bring for the parts at rest, with no barrier or resonance calculated, and a negative one means that the step gives out energy. Single points in PySCF, in a triple-zeta basis with diffuse functions (quadruple zeta for CCSD(T)), on ωB97X-D3(BJ) structures, with a shared spin–orbit shift and, unless the value is vertical, zero-point energy. A member may never have been made. Each ion has the lowest form that any start reached. Other isomers weren't searched for, and may lie lower. Thresholds of attachment aren't checked against measurements."], "members": [{"member": "e⁻ + SiPh(OMe) → SiPh + OCH3⁻", "ωB97M-V": 3.24, "PBE0-D3(BJ)": 3.05, "r²SCAN-D4": 3.03, "B2GP-PLYP-D3(BJ)": 3.16, "CCSD(T)": 3.19}, {"member": "e⁻ + SiPh(OMe)2 → SiPh(OMe) + OCH3⁻", "ωB97M-V": 1.58, "PBE0-D3(BJ)": 1.82, "r²SCAN-D4": 1.91, "B2GP-PLYP-D3(BJ)": 1.76}, {"member": "e⁻ + SiPh(OMe)3 → SiPh(OMe)2 + OCH3⁻", "ωB97M-V": 3.83, "PBE0-D3(BJ)": 3.56, "r²SCAN-D4": 3.5, "B2GP-PLYP-D3(BJ)": 3.75}], "agreement": {"margin": 0.05, "all methods": {"on_each_member's_sign": {"agree": 3, "disagree": 0}, "on_each_pair's_order": {"agree": 3, "disagree": 0}}, "PBE0-D3(BJ) against ωB97M-V": {"on_each_member's_sign": {"agree": 3, "disagree": 0}, "on_each_pair's_order": {"agree": 3, "disagree": 0}, "mean_difference": -0.0733, "mean_absolute_difference_as_percent_of_the_mean_size": 8.1, "mean_absolute_difference_in_changes_between_members_as_percent_of_their_mean_size": 22.7}, "r²SCAN-D4 against ωB97M-V": {"on_each_member's_sign": {"agree": 3, "disagree": 0}, "on_each_pair's_order": {"agree": 3, "disagree": 0}, "mean_difference": -0.07, "mean_absolute_difference_as_percent_of_the_mean_size": 10.1, "mean_absolute_difference_in_changes_between_members_as_percent_of_their_mean_size": 29.3}, "B2GP-PLYP-D3(BJ) against ωB97M-V": {"on_each_member's_sign": {"agree": 3, "disagree": 0}, "on_each_pair's_order": {"agree": 3, "disagree": 0}, "mean_difference": 0.00667, "mean_absolute_difference_as_percent_of_the_mean_size": 3.9, "mean_absolute_difference_in_changes_between_members_as_percent_of_their_mean_size": 11.6}}}, {"quantity": "the threshold at 0 K of dissociative ionisation, in eV", "methods_and_checks": ["A threshold is the least energy that an electron has to bring for the parts at rest, with no barrier or resonance calculated, and a negative one means that the step gives out energy. Single points in PySCF, in a triple-zeta basis with diffuse functions (quadruple zeta for CCSD(T)), on ωB97X-D3(BJ) structures, with a shared spin–orbit shift and, unless the value is vertical, zero-point energy. A member may never have been made. Each ion has the lowest form that any start reached. Other isomers weren't searched for, and may lie lower. The check that follows covers only the members that are marked as within it. On 16 measured thresholds of dissociative ionisation (of halomethanes, three hydrides and three carbonyls), ωB97M-V is off by a mean of 0.25 eV (2.1%), which passes the limit of 3% that was set beforehand, as do its trends."], "members": [{"member": "e⁻ + SiPh(OMe) → SiPh⁺ + OCH3 + 2 e⁻", "ωB97M-V": 11.07, "PBE0-D3(BJ)": 11.04, "r²SCAN-D4": 11.07, "B2GP-PLYP-D3(BJ)": 11.19, "CCSD(T)": 11.34}, {"member": "e⁻ + SiPh(OMe)2 → SiPh(OMe)⁺ + OCH3 + 2 e⁻", "ωB97M-V": 10.78, "PBE0-D3(BJ)": 10.71, "r²SCAN-D4": 10.7, "B2GP-PLYP-D3(BJ)": 10.84}, {"member": "e⁻ + SiPh(OMe)3 → SiPh(OMe)2⁺ + OCH3 + 2 e⁻", "ωB97M-V": 10.84, "PBE0-D3(BJ)": 10.67, "r²SCAN-D4": 10.67, "B2GP-PLYP-D3(BJ)": 10.84}], "agreement": {"margin": 0.05, "all methods": {"on_each_member's_sign": {"agree": 3, "disagree": 0}, "on_each_pair's_order": {"agree": 2, "disagree": 0, "too_close_to_tell": 1}}, "PBE0-D3(BJ) against ωB97M-V": {"on_each_member's_sign": {"agree": 3, "disagree": 0}, "on_each_pair's_order": {"agree": 2, "disagree": 0, "too_close_to_tell": 1}, "mean_difference": -0.09, "mean_absolute_difference_as_percent_of_the_mean_size": 0.8, "mean_absolute_difference_in_changes_between_members_as_percent_of_their_mean_size": 48.3}, "r²SCAN-D4 against ωB97M-V": {"on_each_member's_sign": {"agree": 3, "disagree": 0}, "on_each_pair's_order": {"agree": 2, "disagree": 0, "too_close_to_tell": 1}, "mean_difference": -0.0833, "mean_absolute_difference_as_percent_of_the_mean_size": 0.8, "mean_absolute_difference_in_changes_between_members_as_percent_of_their_mean_size": 58.6}, "B2GP-PLYP-D3(BJ) against ωB97M-V": {"on_each_member's_sign": {"agree": 3, "disagree": 0}, "on_each_pair's_order": {"agree": 2, "disagree": 0, "too_close_to_tell": 1}, "mean_difference": 0.06, "mean_absolute_difference_as_percent_of_the_mean_size": 0.6, "mean_absolute_difference_in_changes_between_members_as_percent_of_their_mean_size": 41.4}}}, {"quantity": "the threshold at 0 K of dissociative attachment, with the electron on what remains, in eV", "methods_and_checks": ["A threshold is the least energy that an electron has to bring for the parts at rest, with no barrier or resonance calculated, and a negative one means that the step gives out energy. Single points in PySCF, in a triple-zeta basis with diffuse functions (quadruple zeta for CCSD(T)), on ωB97X-D3(BJ) structures, with a shared spin–orbit shift and, unless the value is vertical, zero-point energy. A member may never have been made. Each ion has the lowest form that any start reached. Other isomers weren't searched for, and may lie lower. Thresholds of attachment aren't checked against measurements."], "members": [{"member": "e⁻ + SiPh(OMe) → SiPh⁻ + OCH3", "ωB97M-V": 3.59, "PBE0-D3(BJ)": 3.1, "r²SCAN-D4": 2.97, "B2GP-PLYP-D3(BJ)": 3.55, "CCSD(T)": 3.5}, {"member": "e⁻ + SiPh(OMe)2 → SiPh(OMe)⁻ + OCH3", "ωB97M-V": 2.6, "PBE0-D3(BJ)": 2.5, "r²SCAN-D4": 2.49, "B2GP-PLYP-D3(BJ)": 2.81}, {"member": "e⁻ + SiPh(OMe)3 → SiPh(OMe)2⁻ + OCH3", "ωB97M-V": 3.72, "PBE0-D3(BJ)": 3.6, "r²SCAN-D4": 3.6, "B2GP-PLYP-D3(BJ)": 3.88}], "agreement": {"margin": 0.05, "all methods": {"on_each_member's_sign": {"agree": 3, "disagree": 0}, "on_each_pair's_order": {"agree": 3, "disagree": 0}}, "PBE0-D3(BJ) against ωB97M-V": {"on_each_member's_sign": {"agree": 3, "disagree": 0}, "on_each_pair's_order": {"agree": 3, "disagree": 0}, "mean_difference": -0.237, "mean_absolute_difference_as_percent_of_the_mean_size": 7.2, "mean_absolute_difference_in_changes_between_members_as_percent_of_their_mean_size": 34.8}, "r²SCAN-D4 against ωB97M-V": {"on_each_member's_sign": {"agree": 3, "disagree": 0}, "on_each_pair's_order": {"agree": 3, "disagree": 0}, "mean_difference": -0.283, "mean_absolute_difference_as_percent_of_the_mean_size": 8.6, "mean_absolute_difference_in_changes_between_members_as_percent_of_their_mean_size": 45.5}, "B2GP-PLYP-D3(BJ) against ωB97M-V": {"on_each_member's_sign": {"agree": 3, "disagree": 0}, "on_each_pair's_order": {"agree": 3, "disagree": 0}, "mean_difference": 0.11, "mean_absolute_difference_as_percent_of_the_mean_size": 4.1, "mean_absolute_difference_in_changes_between_members_as_percent_of_their_mean_size": 22.3}}}]}